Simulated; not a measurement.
{"formula": "Y3Al", "space_group": "Pm-3m", "property": "plasma frequency and Fermi velocity", "method": {"name": "r²SCAN", "program": "The DFT code and BoltzTraP2 26.3.1", "known_error": "In our tests on 28 metals, its plasma frequencies missed the measured ones by 13% in the median and were mostly too high, most of all in the magnets Fe and FeSn, at 1.7 and 2.6 times the measured."}, "notes": ["BoltzTraP2 interpolated the bands from 182 irreducible k-points. The sums over the Fermi surface are at 300 K, without spin–orbit coupling. The plasma frequency is Drude's, unscreened. All electrons are taken to have one mean free path λ, which isn't calculated. Correlations that make electrons heavier are left out.", "These are the figures of the magnetic order that is given, and can change much with that order.", "The remaining notes are on the crystal's structure and ground state.", "A real form can lie above another if it is made at high pressure or temperature. DFT can also misrank two forms, as r²SCAN puts rutile above anatase, and hcp Co above bcc."], "caution": "The crystal's structure or ground state is in some doubt; see the notes after the results.", "structure": {"cell": {"a": 4.794}, "sites": [["Y", "3c", 0, 0.5, 0.5], ["Al", "1a", 0, 0, 0]], "relaxed_in": "r²SCAN", "starting_structure": "a calculated one from the Materials Project"}, "values": {"plasma_frequency_eV": 3.0, "rms_fermi_velocity_1e5_m_per_s": 3.45, "resistivity_times_mean_free_path_1e-16_ohm_m2": 20.8, "spin_polarisation_of_current_percent": 6}, "ground_state": {"method": "r²SCAN", "program": "dft", "energy_above_hull_meV_per_atom": 64, "magnetic_order": "ferromagnetic"}, "notes_on_the_results": {"notes": ["The mean plasma frequency is 2.18 eV for the majority spin and 2.06 eV for the minority spin, which add in squares. In these sums the two spins have 0.54 and 0.26 states per eV and atom, with root-mean-square velocities of 3.05 and 4.16 × 10⁵ m/s. With one relaxation time, the current's spin polarisation is 6%, in favour of the majority spin.", "The remaining notes are on the crystal's structure and ground state.", "Another structure of this formula, one from Alexandria in space group Immm, lies 30 meV per atom below the crystal.", "DFT often gives a metal weak moments that the real one lacks, so this one's may not be real."]}, "run_times": {"this_property": ["r²SCAN single point with band energies, 2 runs (4 atoms, 2,048 k-points, spin-polarised): 30 s (bands at 40 k-points) and 31 s (bands at 85 k-points) on 4 vCPUs (AMD EPYC).", "r²SCAN single point with band energies, 3 runs (4 atoms, 2,048 k-points, spin-polarised): from 9 s (bands at 182 k-points) to 14 s (bands at 320 k-points) on 16 vCPUs, summing to 36 s.", "BoltzTraP2, band interpolation and Boltzmann transport, 3 runs (4 atoms): from 4 s (6 bands, 40 irreducible k-points) to 4 s (6 bands, 182 irreducible k-points) on 4 vCPUs (Intel Xeon), summing to 12 s.", "Together these used 14 vCPU-minutes."]}}